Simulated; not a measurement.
{"formula": "LiTl2MnI6", "space_group": "P-1", "property": "band gap", "method": {"name": "HSE06, without phonons or spin–orbit coupling", "program": "dft", "known_error": "In our tests on 44 magnetic insulators of 3d metals, HSE06 missed the measured gap, mostly an edge of absorption, by 0.7 eV on average, and was usually too wide."}, "notes": ["The least direct gap is taken within one spin.", "Spin–orbit coupling, which is left out, may narrow or close this gap.", "In our tests on 202 insulators with thallium, it took 0.15 eV off the gap in the median, and up to 1.0.", "HSE06's band edges were sought on its k-mesh, at points where the ground state's bands lie at or near their edges, and where its own levels pointed to a narrower gap. So a place that symmetry doesn't fix is usually taken from those bands, and is only rough.", "HSE06 can hold up moments and open a false gap in a compound that is really a metal, as many with one d electron or a mixed valence are.", "HSE06 with spin–orbit coupling isn't set up here for magnets.", "Coordinates of k are in the reciprocal axes of the conventional cell.", "The remaining notes are on the crystal's structure and ground state.", "r²SCAN+U+rVV10 can choose the wrong magnetic order, or give one to a crystal that really has none."], "caution": "The crystal's structure or ground state is in some doubt; see the notes after the results.", "values": {"band_gap_eV": 0.1, "gap_type": "indirect", "valence_top_at": "near k = (−0.17, 0.1, 0.06)", "conduction_bottom_at": "zone-boundary point k = (0.5, 0.5, 0)", "least_direct_gap_eV": 0.19, "least_direct_gap_at": "near k = (0.32, 0.47, 0.22)", "band_gap_with_spin_orbit_eV": null, "sizes_of_the_largest_moments_within_atomic_spheres_μB": {"Mn": 4.36}}, "structure": {"cell": {"a": 7.504, "b": 7.77, "c": 8.126, "alpha": 62.77, "beta": 62.6, "gamma": 62.35}, "sites": [["Li", "1a", 0, 0, 0], ["Tl", "2i", 0.2614, 0.2251, 0.2675], ["Mn", "1h", 0.5, 0.5, 0.5], ["I", "2i", 0.1763, 0.3315, 0.6984], ["I", "2i", 0.2427, 0.8057, 0.6795], ["I", "2i", 0.3328, 0.7626, 0.1661]], "relaxed_in": "r²SCAN+U+rVV10 (U = 1.7 eV on Mn)", "starting_structure": "a calculated one from the Alexandria database"}, "ground_state": {"method": "r²SCAN+U+rVV10", "program": "dft", "energy_above_hull_meV_per_atom": 92, "band_gap_eV": 0.0, "band_gap_with_spin_orbit_eV": 0.0, "magnetic_order": "ferromagnetic", "kind_of_order_is_decided_in_this_method": false}, "notes_on_the_results": {"notes": ["Both edges belong to the majority spin.", "The remaining notes are on the crystal's structure and ground state.", "The crystal's relaxation began in space group P1 with 10 atoms in the primitive cell, and ended within 0.03 Å of the higher symmetry of space group P-1.", "Started from a learned potential's guess instead, DFT relaxes the crystal into another form, with space group C2/c and 35.24 Å³ per atom, which is 7 meV per atom lower, and which the energy above the hull doesn't count.", "The magnetic order is undecided, since the lowest states are too close to rank with confidence.", "The crystal comes out as a metal with its U, which suits insulators: a U favours moments, and an order of charges or orbitals that would open a gap can be missed."]}, "run_times": {"this_property": ["HSE06 single point with band energies, 5 runs (10 atoms, 60 k-points, spin-polarised): from 90 s (bands at 14 k-points) to 2.4 min (bands at 17 k-points) on 32 vCPUs (Intel Xeon), summing to 9.3 min.", "PBEsol+U single point, 2 runs (10 atoms, 8 k-points, spin-polarised): 7 to 8 s each on 4 vCPUs (Intel Xeon).", "PBEsol+U search for the lowest filling of the orbitals (10 atoms, 8 k-points, spin-polarised, light settings): 9 s on 4 vCPUs (Intel Xeon).", "Together these used 5.0 vCPU-hours."]}}